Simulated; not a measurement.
{"formula": "LuBiO3", "space_group": "R-3", "property": "electronic permittivity and Born charges", "method": {"name": "HSE06 perturbation theory, with the ions held, on the structure from r²SCAN", "program": "dft", "known_error": "In our tests of HSE06 on 19 crystals without moments, the electronic permittivity was typically 2% from the measured one, and at worst 35% too low."}, "notes": ["The indices and the reflectance, at normal incidence, hold well below the gap and above the vibrations, and the polarisability is by Clausius and Mossotti's relation. A single permittivity is a mean over directions, and the single index and the reflectance follow from the mean electronic permittivity. The principal indices are listed lowest first, and the birefringence is their spread.", "Tensors have x along a and y in the plane of a and b, and a Born tensor is that of the atom at its site's listed position, with a row for each direction of the field.", "The structure's stability wasn't tested in HSE06.", "The values leave out spin–orbit coupling.", "The remaining notes are on the crystal's structure and ground state.", "With spin–orbit coupling a gap in r²SCAN is usually too narrow, so it needn't be nearer the real one than the gap without."], "caution": "Some of these results are doubtful; see the notes after them.", "values": {"electronic_permittivity": 4.77, "refractive_index": 2.18, "principal_refractive_indices": [2.144, 2.204, 2.204], "birefringence": 0.06, "reflectance_below_the_gap": 0.138, "electronic_polarisability_Å3_per_formula_unit": 9.89, "electronic_permittivity_tensor": [[4.86, 0, 0], [0, 4.86, 0], [0, 0, 4.6]], "born_charges_e": [{"site": "Lu", "mean": 3.83, "tensor": [[3.69, -0.26, 0], [0.26, 3.69, 0], [0, 0, 4.12]]}, {"site": "Bi", "mean": 4.33, "tensor": [[4.75, 0.08, 0], [-0.08, 4.75, 0], [0, 0, 3.49]]}, {"site": "O", "mean": -2.72, "tensor": [[-2.64, 0.39, -0.31], [0.27, -2.99, -0.85], [-0.57, -0.62, -2.54]]}]}, "structure": {"cell": {"a": 5.924, "c": 14.685}, "sites": [["Lu", "6c", 0, 0, 0.1412], ["Bi", "6c", 0, 0, 0.359], ["O", "18f", 0.0459, 0.2942, 0.7478]], "relaxed_in": "r²SCAN", "starting_structure": "a calculated one from the Materials Project"}, "ground_state": {"method": "r²SCAN", "program": "dft", "energy_above_hull_meV_per_atom": 69, "magnetic_order": "none"}, "notes_on_the_results": {"notes": ["Those differ slightly, which adds to the error of any difference between the runs, and can by itself fail a check.", "The field's first k-mesh was too coarse, so HSE06's response is from a finer one.", "The remaining notes are on the crystal's structure and ground state.", "Another structure of this formula, one built by analogy in space group C2/c, lies 38 meV per atom below the crystal.", "Without spin–orbit coupling, a wide gap in r²SCAN of an oxide of Bi is typically within about 10% of the measured edge of absorption."]}, "run_times": {"this_property": ["HSE06 single point (10 atoms, 16 k-points): 7 s on 16 vCPUs (Intel Xeon).", "HSE06 DFPT permittivity and Born charges with their ground state (10 atoms, 16 k-points): 3.1 min on 16 vCPUs (Intel Xeon).", "HSE06 DFPT permittivity and Born charges with their ground state (10 atoms, 4×4×4 k-mesh, further k-points of its own for the field's response): 2.4 min on 16 vCPUs (Intel Xeon).", "Together these used 91 vCPU-minutes."]}}